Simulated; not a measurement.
{"material": "rutile TiO₂ with 1 Sn for Ti in 8 formula units, as a (101) film clamped to the lattice of IrO₂", "wanted": "its permittivity, soft modes and gap, as a capacitor's dielectric", "series": ["rutile TiO₂ with 1 M for Ti in 8 formula units, as a (101) film clamped to the lattice of IrO₂: M changes", "rutile TiO₂ with 1 Sn for Ti in 8 formula units, as a (hkl) film clamped to the lattice of IrO₂: the film's plane changes", "rutile TiO₂ with 1 Sn for Ti in 8 formula units, as a (101) film clamped to the lattice of an electrode: the electrode changes"], "method": "Plane-wave PAW DFT in VASP 6.6.1 (a patched build, r10), at 0 K and without spin, in a neutral periodic cell, Ti₇SnO₁₆. It has a cutoff of 600 eV, mostly the GW potentials, a correction for Pulay stress, and 16 k-points, moved a quarter of a step off Γ. The learned potential PET-MAD searched for distortions from 33 shaken starts, and PBEsol relaxed its lowest 2 minima and went on from the lowest. Each functional relaxed the atoms and the lattice itself, and went on downhill wherever a vibration at Γ was unstable, alone or with a strain, whose stiffness was taken from the learned potential. So only distortions with this cell's period were tried. The film is a bulk cell with no surfaces, which can stretch and shear out of its plane. Its strain is counted from the stress-free cell's lattice in the same functional, with the shear that its dopants' order gives it, and is positive in tension. The electrode gives only its lattice, which is relaxed in that functional without spin. The misfit is between the two crystals' lattices, each averaged to its ideal phase's symmetry. Force constants are by central differences: along all 69 directions in PBEsol, and along the soft and polar ones (17 in r²SCAN+rVV10 and 17 in the LDA) in the others, with PBEsol's between the rest. Optical permittivities and Born charges are by perturbation theory, which VASP doesn't have for meta-GGAs. So each permittivity that is labelled r²SCAN+rVV10 has that functional's structure and forces, but PBEsol's optical part and Born charges on that structure. For fields of 1 MV/cm, the atoms are relaxed at fixed strain under the field's forces on their zero-field Born charges, with the symmetry that the field leaves. Gaps are on a finer mesh through Γ. A hybrid's is for the r²SCAN+rVV10 structure, as PBEsol's gap there plus the hybrid's change from it on a coarse mesh. The dielectric-dependent hybrid is PBE0 with its share of exact exchange set to 1 over PBEsol's mean optical permittivity there.", "definitions": "Permittivities are relative and at fixed strain, for one domain with classical ions at 0 K, and have no part from moving walls, hopping defects or carriers. a, b and c are the conventional axes of the ideal rutile structure, as this cell deforms them. Where it shears them, values along a, b and c are along the three perpendicular directions that lie nearest to them. A mean is a third of the trace. A numerical range is for every force constant being 0.1 eV/Å² stiffer or softer, and a permittivity is given as over a value where a direction that carries a dipole is too flat to resolve. The permittivity between two fields is the change in electric displacement over the change in field, each applied to the relaxed cell. An axis's soft mode is the lowest transverse vibration that gives at least a tenth of the ions' permittivity along it, or else the one that gives most. Where several give about a tenth, a slight change in the forces can change which that is. Even with no strain, a film's plane can split equal vibrations, and so their share. A negative frequency is an imaginary one. A polar distortion is one that allows a polarisation which the ions on their ideal sites wouldn't, and may be only a dopant's off-centring. Shifts are from the nearest ideal sites, less the anions' mean shift. Their polarisation has no part from the electrons, and includes that of the atoms that move around a dopant or vacancy, which isn't ferroelectricity. Space groups hold within 0.012 Å, and coordinations are Hoppe's effective ones. A cell's framework is the bonds of the cations on Ti's sites, up to 1.3 times each one's mean length. The cell counts as its phase while it keeps most of the ideal framework's bonds, gains few others, and keeps roughly its shape, so it may be tilted, distorted, or rebuilt around a dopant.", "known_errors": ["Against measurements, where the first method is judged by marks that were set beforehand. In these checks alone, a cell with any polar distortion counts as having a 1/ε of 0, since none of the measured crystals is ferroelectric.", "1/ε of rutile, anatase, SnO₂ and GeO₂ at room temperature, in r²SCAN+rVV10, PBEsol and the LDA: 7 values are off by a mean 27%, 31% and 21%, or with signs −23%, −31% and −19% (mark 20%). That misses.", "1/ε of rutile, titanates and BaZrO₃ under 50 K, in r²SCAN+rVV10, PBEsol and the LDA: 6 values are off by a mean 32%, 49% and 31%, or with signs −27%, −49% and −2.7% (mark 20%). That misses.", "1/ε between undoped oxides or their axes, in r²SCAN+rVV10, PBEsol and the LDA: 20 changes are off by 23%, 24% and 26% of their mean size (mark 50%); the sign is right in 20, 20 and 20 of 20 (mark 80%). That passes. Scored again afterwards, with each polar cell's own permittivity: 20 changes are off by 24%, 26% and 26% of their mean size; the sign is right in 20, 19 and 20 of 20.", "1/ε with doping or alloying, in rutile, perovskites and MgO, where Al in rutile has only a sign, in r²SCAN+rVV10, PBEsol and the LDA: 7 changes are off by 132%, 122% and 136% of their mean size (mark 50%); the sign is right in 8, 5 and 7 of 10 (mark 80%). That misses. Scored again afterwards, with each polar cell's own permittivity: 7 changes are off by 62%, 72% and 63% of their mean size; the sign is right in 8, 6 and 7 of 10.", "Anatase's soft mode under strain, with no measurement on strained rutile, in r²SCAN+rVV10, PBEsol and the LDA: 3 changes are off by 113%, 121% and 62% of their mean size (mark 50%); the sign is right in 3, 3 and 3 of 3 (mark 100%). That misses.", "SrTiO₃'s permittivity between ±1 MV/cm at room temperature, from a fit that is probably extrapolated, and which of two directions in rutile a field lowers more, in r²SCAN+rVV10, PBEsol and the LDA: 1 value is off by 39%, 54% and 17%, or with signs 39%, 54% and 17% (mark 30%); the sign is right in 1, 1 and 1 of 1 (mark 100%). That misses.", "Undoped oxides' soft modes at room temperature, in r²SCAN+rVV10, PBEsol and the LDA: 11 values are off by a mean 17%, 27% and 15%, or with signs −14%, −27% and −9% (mark 15%). That misses.", "Lattice constants from rutile to RuO₂, IrO₂ and SnO₂, in r²SCAN+rVV10, PBEsol and the LDA: 6 changes are off by 10%, 17% and 16% of their mean size (mark 20%); the sign is right in 6, 6 and 6 of 6 (mark 100%). That passes.", "Undoped oxides' lattice constants at room temperature, in r²SCAN+rVV10, PBEsol and the LDA: 12 values are off by a mean 0.2%, 0.3% and 1.2%, or with signs −0.2%, −0.3% and −1.2% (mark 0.5%). That passes.", "Undoped oxides' optical permittivity, which for the first method is PBEsol's on its structure, in r²SCAN+rVV10, PBEsol and the LDA: 7 values are off by a mean 15%, 16% and 15%, or with signs 15%, 16% and 15% (mark 10%). That misses.", "Undoped oxides' gaps, mostly optical ones, in HSE06, the dielectric-dependent hybrid, r²SCAN+rVV10, PBEsol and the LDA: 18 values are off by a mean 8%, 6%, 29%, 42% and 40%, or with signs −2.6%, 3.0%, −29%, −42% and −40% (mark 10%); 11 changes are off by 38%, 20%, 38%, 48% and 43% of their mean size (mark 50%); the sign is right in 10, 11, 10, 9 and 10 of 11 (mark 80%). That passes.", "Undoped rutile TiO₂ is much too soft here. Its permittivity in r²SCAN+rVV10 is about 270 along a and 440 along c, against a measured 90 and 167 at room temperature, and 115 and 251 at 4 K (Samara and Peercy). So it probably turns polar too readily with strain or dopants. In PBEsol even the stress-free crystal distorts, by its vibration at (½, ½, ¼), which the real one doesn't.", "A ferroelectric cell's permittivity is that of one frozen domain. So a dopant or strain that makes it more polar can lower it here, and yet raise it at room temperature, by bringing the Curie point nearer. No such permittivity has a check against measurements.", "A finer k-mesh moved a soft mode's force constant by up to 0.1 eV/Å² in rutile, anatase and SrTiO₃, which is about 3% of a permittivity of 100, and 30% of one of 1,000. Equivalent axes can differ by as much. Four cases were repeated whole on finer meshes, which moved their gaps by under 1%.", "In the first 63 repeats in Quantum ESPRESSO, with other potentials, PBEsol's 1/ε differed by a median 3%. Soft crystals differed more: KTaO₃'s permittivity was about 330 here and 2,500 there, and BaO's 109 and 75.", "A doped cell is one arrangement, and not an average over them. So the arrangement, and the cell's shape, can decide the sign of a change, and of a trend with the share.", "The learned potential slightly favours polar forms. Of the first 135 cells that were searched again from another seed, two ended lower, by 1 and 4 meV per formula unit. "], "doubts": ["Some of these results are doubtful; see the notes after them."], "principal_static_permittivities": {"PBEsol": [153, 232, 348], "LDA": [132, 144, 396]}, "its_share_of_the_ions'_permittivity": {"PBEsol": [0.61, 0.43, 0.64], "LDA": [0.66, 0.5, 0.44]}, "the_cell's_lowest_and_highest_optical_vibration_per_cm": {"PBEsol": [44, 810]}, "gap_eV": {"PBEsol": 1.98, "LDA": 1.95, "HSE06": 3.59, "dielectric-dependent hybrid": 3.25}, "dielectric-dependent_hybrid's_share_of_exact_exchange": 0.136, "space_group": {"r²SCAN+rVV10": "P-1", "PBEsol": "P-1", "LDA": "P-1"}, "a_b_c_A": {"PBEsol": [4.647, 4.472, 2.989], "LDA": [4.612, 4.44, 2.965]}, "angles_deg": {"PBEsol": [89.9, 88.8, 90.2], "LDA": [90.0, 89.0, 90.0]}, "volume_per_formula_unit_A3": {"PBEsol": 31.05, "LDA": 30.35}, "as_a_film": {"electrode's_a_c_A": {"PBEsol": [4.472, 3.154], "LDA": [4.44, 3.14]}, "strain_of_a_c_that_sets_the_plane_percent": {"PBEsol": [-3.25, 6.07], "LDA": [-3.01, 6.32]}, "energy_over_the_stress-free_cell_meV_per_formula_unit": {"PBEsol": 23.1, "LDA": 18.2}}, "notes_on_the_results": {"doubts": ["In r²SCAN+rVV10 a vibration that carries a dipole is so soft that the static permittivity normal to the film is uncertain by more than 20%.", "The dopants have one of several orientations to the film, the same at every strain. In the stress-free cell, PBEsol's permittivity is 357 normal to this plane, and 209 to 357 over the planes that are equivalent without dopants or distortions."]}, "run_times": ["a search with the learned potential PET-MAD, 3 runs (12 to 24 atoms): 35 to 127 s each on 16 vCPUs (AMD EPYC).", "PBEsol relaxation in VASP, 6 runs (12 to 24 atoms): 243 to 510 s each on 16 vCPUs (AMD EPYC).", "PBEsol forces on displaced atoms in VASP, 10 runs (24 atoms): 708 to 1,558 s each on 16 vCPUs (AMD EPYC).", "r²SCAN+rVV10 relaxation in VASP, 4 runs (12 to 24 atoms): 990 to 1,321 s each on 16 vCPUs (AMD EPYC, Intel Xeon).", "PBEsol permittivity and Born charges by perturbation theory in VASP, 3 runs (24 atoms): 1,390 to 1,755 s each on 16 vCPUs (AMD EPYC, Intel Xeon).", "r²SCAN+rVV10 forces on displaced atoms in VASP, 12 runs (24 atoms): 677 to 1,068 s each on 16 vCPUs (AMD EPYC, Intel Xeon).", "r²SCAN+rVV10 relaxation under constant forces in VASP, 3 runs (24 atoms): 1,000 to 1,438 s each on 16 vCPUs (AMD EPYC).", "r²SCAN+rVV10 levels on a fine mesh in VASP (24 atoms): 524 s on 16 vCPUs (AMD EPYC).", "PBEsol relaxation under constant forces in VASP (24 atoms): 651 s on 16 vCPUs (Intel Xeon).", "PBEsol levels on a fine mesh in VASP, 3 runs (24 atoms): 195 to 288 s each on 16 vCPUs (AMD EPYC).", "LDA relaxation in VASP, 3 runs (12 to 24 atoms): 300 to 499 s each on 16 vCPUs (AMD EPYC, Intel Xeon).", "LDA forces on displaced atoms in VASP, 5 runs (24 atoms): 505 to 1,683 s each on 16 vCPUs (AMD EPYC, Intel Xeon).", "LDA permittivity and Born charges by perturbation theory in VASP (24 atoms): 1,092 s on 16 vCPUs (AMD EPYC).", "LDA relaxation under constant forces in VASP (24 atoms): 483 s on 16 vCPUs (AMD EPYC).", "LDA levels on a fine mesh in VASP (24 atoms): 327 s on 16 vCPUs (AMD EPYC).", "HSE06 single point in VASP, 2 runs (24 atoms): 707 to 847 s each on 32 vCPUs (AMD EPYC, Intel Xeon).", "dielectric-dependent hybrid single point in VASP (24 atoms): 590 s on 32 vCPUs (AMD EPYC)."]}